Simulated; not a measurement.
{"title": "A matched pair for the selective deposition of HfO₂: Hf(NEtMe)₄, with pyridine as the inhibitor, on Cu(111) and on HfO₂", "precursor": "Hf(NEtMe)₄ [tetrakis(ethylmethylamido)hafnium]", "inhibitor": "pyridine", "co-reactant": "H₂O [water]", "series": ["Selective deposition: each precursor, after pyridine, on two surfaces. The first is bare Cu(111), and the second is amorphous HfO₂ with 6.7 OH per nm²", "Selective deposition: Hf(NEtMe)₄ [tetrakis(ethylmethylamido)hafnium], after each inhibitor, on two surfaces. The first is bare Cu(111), and the second is amorphous HfO₂ with 6.7 OH per nm²"], "method": "Plane-wave PAW DFT, on periodic slabs. Learned potentials quenched any glass and proposed the poses and paths, and r²SCAN+rVV10 refined the lowest, so it gives the structures, bond lengths and charges. The other functionals' energies are single points on those structures, with hybrids only where the slab has a gap. A lower pose or path may exist, and only a few sorts of first reaction were searched. On a layer those were up to three sorts at what is left of the surface, and one attack on the inhibitor.", "known_errors": "Such calculations failed our test of whether they predict a measured selectivity. A kinetic rule, which we fixed beforehand, turned their energies into a call of growth on one surface, on the other, or with no selectivity. It was right for 22 of 50 published cases (44%), where always saying “no selectivity” is right for 25. Of the 25 selective cases it got 6 and had 3 backwards, and it called 9 of the other 25 selective. Where all the functionals agreed it was right for 19 of 38. On 24 further cases it got 11, as does that same guess. This tests the slabs, the energies and that rule together, and says nothing of any one energy's accuracy. The simpler comparisons of rates that are given here weren't tested themselves, and neither they nor the methods' agreement should be read as a forecast of whether or where a film grows. Each surface is one small, ideal patch, which is taken to stay as it is. A rate is that of the most reactive site that was found, however scarce, so a face with few such sites can seem as reactive as one with many. Steps, grain boundaries, dirt, later reactions, the precursor's decomposition in the gas and the growth of nuclei are left out, so a ratio of first steps' rates isn't a film's selectivity. This method's transition states missed our check against measurements: r²SCAN+rVV10 put 18 of 19, mostly of small molecules on silicon and metals, lower against the gas than experiments do, and was off by 0.38 eV on average (76% of their mean size, or 3.7 decades in a rate at 250 °C), and rev-vdW-DF2 by 0.30 eV (59%). A second check judged r²SCAN+rVV10's mean errors by pass marks that we fixed beforehand. Its measurements are mostly of small molecules, and its desorptions mostly of weakly bound ones, near 200 K. The 55 free-energy barriers to desorption from metals were 22% off, mostly too high, which passes, but is no better than guessing one value for all (rev-vdW-DF2 was 30% off, mostly too low, and misses). Without Au and Ag r²SCAN+rVV10's error is 32%, which would miss. The 31 on bare oxides and graphite were 18% off, which passes (rev-vdW-DF2 was 29% off, and misses). The 20 prefactors of desorption were 1.5 decades off, mostly too high, which only just passes, but is no better than guessing one value for all. The 16 free-energy barriers to a first reaction on metals were 26% off, mostly too low, which misses (rev-vdW-DF2 was 26% off, mostly too low, and misses). The 14 free-energy barriers to a layer's decomposition on metals were 51% off, mostly too high, which misses, and is no better than guessing one value for all (rev-vdW-DF2 was 50% off, and misses). The worst was four times too high, in a perfect layer that left its fragments no free site, and 3 more layers gave no value. The 10 chances that a precursor reacts at a collision were 4.2 decades off, too high in 8, which misses, and is no better than guessing one value for all (rev-vdW-DF2 was 4.0 decades off, too high in 8, and misses). About half of those references are our estimates from the dose that saturates a face, whereas the calculation is for its best site. The 12 chances that H₂ or CH₄ reacts at a collision with a metal were 1.6 decades off, too high in 12, which passes (rev-vdW-DF2 was 1.0 decades off, too high in 10, and passes). The 43 full layers' densities were 27% off, which misses. On metals the outcome was right for 42 of 43 molecules that react on heating, and 18 of 27 that leave whole, which misses. Another 5 of its slowest cases hadn't ended. No rate was checked for a precursor of Mo, Ru or Hf, on a native oxide, or for any precursor on a layer.", "definitions": "Energies are electronic ones, in eV, with no zero-point term. A binding energy, a top and a reaction energy count from the surface and the molecule apart, and are negative where they lie lower. A reaction's top is its highest saddle, or what stands in for one, and its products may lie higher still. Its barrier is that top above the whole molecule's bound state, as it's given. No barrier was searched between that state and the gas or a path's start, so the desorption barrier is taken as the binding's size. A reaction's values are those of the site where its path was followed, and its product may lie lower at another. A table of the fastest reaction's rates takes each method's own fastest at each temperature. But on a layer each reaction's way in from the gas was followed too, and gives the top where it's the harder step. A layer's loss counts from the intact layer, with any co-reactant apart. It's that of one of the better-held molecules, so a weaker one may go sooner, and the last ones later. A method that has no value for it is given r²SCAN+rVV10's in the fates. Those and the uptakes are a freshly dosed layer's, before any co-reactant. A star marks what is bound to the surface, and ·H a molecule or ligand that has taken up a hydrogen.", "rates": {"about": "Rates are by transition-state theory, from each named method's energies on r²SCAN+rVV10's structures, with a value for each temperature. The spread is the range of the methods' logarithms. rev-vdW-DF2 and optB88-vdW are close kin, so their agreement shows little. Gases are ideal, with their translation, rigid rotation, symmetry number and spin. Calculated vibrations are r²SCAN+rVV10's harmonic ones, of the whole molecule and of the surface's light atoms that it engages. A small imaginary one counts as real, and any under 50 cm⁻¹ is raised to that. Estimated vibrations come from a rule of ours, which turns a gas's rigid motions into soft vibrations and is fitted to calculated ones, so their prefactors are only typical ones. On 919 calculated states, most of them outside that fit, it misses the free energy's thermal part by 12% on average (about 13-fold in a rate at 280 °C), and by far more with bulky ligands, so it's shifted to match a like calculated state where there is one. For a bulky precursor that is bonded or reacting on an insulator's layer, that shift instead comes from fits of ours to how tightly its structure is held, made on about 4,000 calculated states. With each face left out in turn, they miss those states' thermal part by 5% on average (about threefold in a rate at 250 °C). They're less sure in the most crowded states, and at a top that is no saddle. On a conductor's layer the same fits are used, and are less sure, since they were made on insulators. They're corrected there by half of their mean miss on the clean face, for that precursor or else for others. Every site is taken to cover 0.2 nm², to match the calculated one, to ignore its neighbours and to trap each molecule that strikes it while it's empty. Desorption follows from that by detailed balance. “At once” marks a constant over kT/h, about 10¹³ s⁻¹, where this theory fails and no spread is given. A reaction's rate is how fast an unreacted site is converted for good, if that were its only reaction. A product can fall back until its by-product leaves, or until a further step uses it up, which is assumed to take a second. Only the time that a site spends unreacted is counted, so a rate can exceed that step's. A layer's group that leaves as a molecule counts as lost only once it's in the gas. An H atom that splits off an arriving molecule on a metal is assumed not to return. The rate includes the wait for a molecule, so it can't exceed the collisions, and methods that all reach that limit may still differ on the barrier. Tunnelling, other conformers and a weakly bound molecule's free gliding are left out, so the spread isn't the whole error. These are single steps on an ideal face, and not rates of growth.", "celsius": [150, 250, 350], "pressures_Pa": {"precursor": 10, "inhibitor": 100, "co-reactant": 100}}, "surfaces": {"Cu(111)": {"is": "bare Cu(111)", "work_function_eV": {"r²SCAN+rVV10": 4.94}}, "HfO₂": {"is": "amorphous HfO₂ with 6.7 OH per nm²", "note": "This is one patch of 1.2 nm² of one glass, whose sites differ from each other and from other patches'.", "slab's_band_edges_from_the_vacuum_eV": {"r²SCAN+rVV10": {"highest_filled": -5.69, "lowest_empty": -1.4}, "HSE06-D3(BJ)": {"highest_filled": -6.39, "lowest_empty": -1.07}}}}, "precursor_on_the_clean_surfaces": {"Cu(111)": {"cell": "1.48 nm², 108 atoms before the gas, 3×3 k-points and 510 eV", "whole_molecule": {"held_by": "3 bonds between its Hf and the face's Cu and 2 bonds between its N and the face's Cu", "shortest_distances_Å": {"its Hf to the face's Cu": 3.02, "its N to the face's Cu": 2.22}, "its_most_stretched_bond": "Hf–N, by 4%", "bader_charge_of_the_bound_molecule_e": 0.11, "binding_energy_eV": {"r²SCAN+rVV10": -1.93, "rev-vdW-DF2": -1.32, "optB88-vdW": -1.54, "spread": "0.61 eV (32%)"}, "vibrations": "calculated", "desorption": {"log10_prefactor_per_second_at_250_C": 21.7, "log10_rate_constant_per_second": {"r²SCAN+rVV10": [-0.3, 3.9, 6.7], "rev-vdW-DF2": [6.9, 9.7, 11.6], "optB88-vdW": [4.3, 7.7, 9.9], "spread": [7.2, 5.8, 4.9]}}}, "fastest_reaction_by_r²SCAN+rVV10_at_250_C": {"equation": "Hf(NEtMe)₄ → C₁₂H₃₁HfN₄* + H*, by C–H scission", "doubts": ["Some of these results are doubtful; see the notes after them."], "sort": "scission of one of its C–H bonds", "lengths_at_its_top_Å": {"C–H, parting": 1.64}, "bader_charge_of_the_gas's_atoms_at_its_end_e": 0.3, "barrier_eV": {"r²SCAN+rVV10": 0.6, "rev-vdW-DF2": 0.56, "optB88-vdW": 0.61, "spread": "0.05 eV (8%)"}, "top_eV": {"r²SCAN+rVV10": -1.33, "rev-vdW-DF2": -0.76, "optB88-vdW": -0.93, "spread": "0.57 eV (43%)"}, "vibrations": "calculated and estimated", "log10_prefactor_per_second_at_250_C": 13.6, "notes_on_the_results": {"doubts": ["By r²SCAN+rVV10 at 250 °C its H could return within a second, so its rate holds only if that H is carried off."]}}, "log10_rate_of_the_fastest_reaction_per_site_per_second": {"r²SCAN+rVV10": [4.1, 4.1, 4.0], "rev-vdW-DF2": [4.1, 3.6, 2.6], "optB88-vdW": [4.1, 4.0, 3.7], "spread": [0.0, 0.5, 1.4]}, "other_reactions": [{"equation": "Hf(NEtMe)₄ → Hf(NEtMe)₃* + NEtMe*", "doubts": ["Some of these results are doubtful; see the notes after them."], "notes_on_the_results": {"doubts": ["At 250 °C its product mostly falls back.", "Its reaction energy is that of a lower form of the product, to which no way was calculated."]}}]}, "HfO₂": {"cell": "1.19 nm², 105 atoms before the gas, 1×1 k-points and 540 eV", "doubts": ["Some of these results are doubtful; see the notes after them."], "whole_molecule": {"held_by": "1 bond between its Hf and the face's O, 1 bond between its N and the face's Hf and 1 hydrogen bond between its N and the face's H", "shortest_distances_Å": {"its Hf to the face's O": 2.15, "its N to the face's Hf": 2.41, "its N to the face's H": 1.9}, "its_most_stretched_bond": "Hf–N, by 13%", "bader_charge_of_the_bound_molecule_e": 0.06, "binding_energy_eV": {"r²SCAN+rVV10": -2.19, "rev-vdW-DF2": -1.8, "optB88-vdW": -2.23, "HSE06-D3(BJ)": -2.26, "ωB97M-V": -2.36, "spread": "0.56 eV (26%)"}, "vibrations": "calculated", "desorption": {"log10_prefactor_per_second_at_250_C": 23.3, "log10_rate_constant_per_second": {"r²SCAN+rVV10": [-1.6, 3.2, 6.4], "rev-vdW-DF2": [3.2, 7.0, 9.6], "optB88-vdW": [-2.0, 2.9, 6.1], "HSE06-D3(BJ)": [-2.3, 2.6, 5.9], "ωB97M-V": [-3.5, 1.6, 5.1], "spread": [6.7, 5.4, 4.5]}}}, "fastest_reaction_by_r²SCAN+rVV10_at_250_C": {"equation": "O–H* + Hf(NEtMe)₄ → O–Hf(NEtMe)₃* + HNEtMe", "doubts": ["Some of these results are doubtful; see the notes after them."], "sort": "exchange of its NEtMe with the face's O–H", "lengths_at_its_top_Å": {"O–H, parting": 1.12, "H–N, forming": 1.46, "Hf–O, forming": 2.67}, "barrier_eV": {"r²SCAN+rVV10": 0.04, "rev-vdW-DF2": 0.04, "optB88-vdW": 0.05, "HSE06-D3(BJ)": 0.07, "ωB97M-V": 0.11, "spread": "0.07 eV"}, "top_eV": {"r²SCAN+rVV10": -2.16, "rev-vdW-DF2": -1.76, "optB88-vdW": -2.18, "HSE06-D3(BJ)": -2.19, "ωB97M-V": -2.25, "spread": "0.49 eV (23%)"}, "reaction_energy_with_the_by_product_in_the_gas_eV": {"r²SCAN+rVV10": -2.32, "rev-vdW-DF2": -1.95, "optB88-vdW": -2.33, "HSE06-D3(BJ)": -2.55, "ωB97M-V": -2.5, "spread": "0.60 eV (26%)"}, "vibrations": "calculated", "log10_prefactor_per_second_at_250_C": 12.3, "notes_on_the_results": {"doubts": ["On its path the molecule comes near its periodic image, so the values include that contact."]}}, "log10_rate_of_the_fastest_reaction_per_site_per_second": {"r²SCAN+rVV10": [4.1, 4.1, 4.0], "rev-vdW-DF2": [4.1, 4.1, 4.0], "optB88-vdW": [4.1, 4.1, 4.0], "HSE06-D3(BJ)": [4.1, 4.1, 4.0], "ωB97M-V": [4.1, 4.1, 4.0], "spread": [0.0, 0.0, 0.0]}, "other_reactions": [{"equation": "Hf(NEtMe)₄ → HfC₁₂H₃₂N₄(H)*, with what it took from the face in brackets", "doubts": ["Its top is the highest structure on the lowest way through all that DFT's search calculated, and may be no true saddle."]}, {"equation": "Hf(NEtMe)₄ → Hf(NEtMe)₃* + NEtMe*", "notes_on_the_results": {"doubts": ["At 250 °C its product mostly falls back."]}}], "notes_on_the_results": {"doubts": ["The bound molecule comes within 2.6 Å of its periodic image, so its energy includes that contact.", "The face has rearranged under the bound molecule, in that 1 of its Hf–O bonds parted. The binding includes that, and no barrier to it was searched for."]}}}, "inhibitor_on_the_clean_surfaces": {"Cu(111)": {"cell": "0.88 nm², 64 atoms before the gas, 4×4 k-points and 510 eV", "whole_molecule": {"held_by": "1 bond between its N and the face's Cu", "shortest_distances_Å": {"its N to the face's Cu": 2.07}, "bader_charge_of_the_bound_molecule_e": 0.04, "binding_energy_eV": {"r²SCAN+rVV10": -0.98, "rev-vdW-DF2": -0.78, "optB88-vdW": -0.84, "spread": "0.20 eV (20%)"}, "vibrations": "calculated", "desorption": {"log10_prefactor_per_second_at_250_C": 16.4, "log10_rate_constant_per_second": {"r²SCAN+rVV10": [6.1, 8.1, 9.4], "rev-vdW-DF2": [8.5, 10.0, 11.0], "optB88-vdW": [7.7, 9.4, 10.5], "spread": [2.4, 1.9, 1.6]}}}, "fastest_reaction_by_r²SCAN+rVV10_at_250_C": {"equation": "pyridine → C₅H₄N* + H*, by C–H scission", "doubts": ["Some of these results are doubtful; see the notes after them."], "sort": "scission of one of its C–H bonds", "lengths_at_its_top_Å": {"C–H, parting": 1.57}, "bader_charge_of_the_gas's_atoms_at_its_end_e": -0.69, "barrier_eV": {"r²SCAN+rVV10": 1.07, "rev-vdW-DF2": 1.16, "optB88-vdW": 1.27, "spread": "0.20 eV (19%)"}, "top_eV": {"r²SCAN+rVV10": 0.09, "rev-vdW-DF2": 0.39, "optB88-vdW": 0.43, "spread": "0.34 eV"}, "reaction_energy_eV": {"r²SCAN+rVV10": -0.76, "rev-vdW-DF2": -0.35, "optB88-vdW": -0.32, "spread": "0.44 eV (58%)"}, "vibrations": "calculated", "log10_prefactor_per_second_at_250_C": 12.6, "notes_on_the_results": {"doubts": ["By r²SCAN+rVV10 at 250 °C its H could return within a second, so its rate holds only if that H is carried off."]}}, "log10_rate_of_the_fastest_reaction_per_site_per_second": {"r²SCAN+rVV10": [1.1, 1.2, 1.3], "rev-vdW-DF2": [-2.3, -1.6, -1.1], "optB88-vdW": [-2.8, -2.0, -1.4], "spread": [3.9, 3.2, 2.7]}}, "HfO₂": {"cell": "1.19 nm², 105 atoms before the gas, 1×1 k-points and 540 eV", "whole_molecule": {"held_by": "1 bond between its N and the face's Hf", "shortest_distances_Å": {"its N to the face's Hf": 2.52}, "bader_charge_of_the_bound_molecule_e": 0.04, "binding_energy_eV": {"r²SCAN+rVV10": -1.37, "rev-vdW-DF2": -1.19, "optB88-vdW": -1.4, "HSE06-D3(BJ)": -1.48, "ωB97M-V": -1.47, "spread": "0.29 eV (21%)"}, "vibrations": "calculated", "desorption": {"log10_prefactor_per_second_at_250_C": 17.0, "log10_rate_constant_per_second": {"r²SCAN+rVV10": [2.2, 5.1, 7.0], "rev-vdW-DF2": [4.3, 6.8, 8.4], "optB88-vdW": [1.8, 4.7, 6.7], "HSE06-D3(BJ)": [0.9, 4.0, 6.1], "ωB97M-V": [1.0, 4.1, 6.2], "spread": [3.4, 2.8, 2.3]}}}, "reactions": "None was found, of the sorts that are searched."}}, "inhibitor_layers": {"Cu(111)": {"form": "a layer of C₅H₄N from pyridine, held by N–Cu and C–Cu bonds (pyridine → C₅H₄N* + ½ H₂)", "molecules_in_the_cell": 7, "molecules_per_nm2": 4.7, "height_Å": 5.3, "bonds_to_the_face": {"C–Cu": {"for_each_molecule": 1.7, "mean_Å": 2.06}, "N–Cu": {"for_each_molecule": 1.0, "mean_Å": 2.0}}, "share_of_the_face_hidden_from_above": 0.95, "widest_opening_from_above_Å": 1.0, "widest_opening_with_one_missing_Å": 2.7, "energy_of_adding_the_first_eV": {"r²SCAN+rVV10": -0.44, "rev-vdW-DF2": -0.2, "optB88-vdW": -0.22, "spread": "0.24 eV (55%)"}, "loss_by_H₂O": {"equation": "C₅H₄N* + H₂O → pyridine + OH*", "doubts": ["Some of these results are doubtful; see the notes after them."], "top_eV": {"r²SCAN+rVV10": 0.66, "rev-vdW-DF2": 0.75, "optB88-vdW": 0.67, "spread": "0.09 eV (14%)"}, "reaction_energy_with_the_by_product_in_the_gas_eV": {"r²SCAN+rVV10": 0.17, "rev-vdW-DF2": 0.15, "optB88-vdW": 0.19, "spread": "0.04 eV (24%)"}, "vibrations": "calculated", "log10_rate_per_molecule_per_second": {"r²SCAN+rVV10": [-5.6, -4.2, -3.2], "rev-vdW-DF2": [-6.6, -5.0, -3.9], "optB88-vdW": [-5.8, -4.3, -3.3], "spread": [1.0, 0.8, 0.7]}, "notes_on_the_results": {"doubts": ["A stretch of its way has no located saddle, and a higher one may lie there."]}}, "notes_on_the_results": {"doubts": ["At 200 °C, with the inhibitor at 100 Pa and what it gives off at 0.1 Pa, this layer's free energy is about 0.8 eV a cell above that of a layer of 2 molecules, by r²SCAN+rVV10 and a lone molecule's thermal terms. So it would fill only with more of the inhibitor, or less of that gas."]}}, "HfO₂": {"form": "a layer of whole pyridine molecules (pyridine → pyridine*)", "doubts": ["Some of these results are doubtful; see the notes after them."], "molecules_in_the_cell": 2, "molecules_per_nm2": 1.7, "height_Å": 3.2, "bonds_to_the_face": {"N–Hf": {"for_each_molecule": 1.0, "mean_Å": 2.47}}, "share_of_the_face_hidden_from_above": 0.38, "widest_opening_from_above_Å": 7.4, "widest_opening_with_one_missing_Å": 9.1, "face's_protons_left_in_the_cell": {"O–H": 8}, "energy_of_adding_the_first_eV": {"r²SCAN+rVV10": -1.37, "rev-vdW-DF2": -1.19, "optB88-vdW": -1.4, "HSE06-D3(BJ)": -1.48, "ωB97M-V": -1.47, "spread": "0.29 eV (21%)"}, "notes_on_the_results": {"doubts": ["By r²SCAN+rVV10 this form wouldn't be taken up in 100 s at 100 Pa and then stay for a second, between 100 and 300 °C, so the layer may not form.", "The layer that we call full hides 38% of the face, not counting the face's own groups, and has an opening 7.4 Å wide. One more molecule can be added, and only our criterion on its energy stops the layer there."]}}}, "precursor_on_a_full_layer": {"Cu(111)": {"note": "These take the layer as given, though r²SCAN+rVV10 doesn't show it to stay at 350 °C.", "cell": "1.48 nm², with 178 atoms in the slab and its layer, 2×2 k-points and a cutoff of 510 eV", "whole_molecule": {"held_by": "no bond or hydrogen bond, going by distances", "shortest_distances_Å": {"its H to an inhibitor's H": 2.25}, "height_of_its_Hf_above_the_undisturbed_layer's_highest_heavy_atom_Å": 4.5, "bader_charge_of_the_bound_molecule_e": 0.0, "binding_energy_eV": {"r²SCAN+rVV10": -0.74, "rev-vdW-DF2": -0.64, "optB88-vdW": -0.95, "spread": "0.31 eV (42%)"}, "vibrations": "estimated", "desorption": {"log10_rate_constant_per_second": {"r²SCAN+rVV10": ["at once", "at once", "at once"], "rev-vdW-DF2": ["at once", "at once", "at once"], "optB88-vdW": [10.5, 12.4, "at once"]}}}, "fastest_reaction_by_r²SCAN+rVV10_at_250_C": {"equation": "Hf(NEtMe)₄ → C₁₂H₃₁HfN₄* + H*, by C–H scission", "doubts": ["Its way in between the inhibitors wasn't followed all the way from the gas, and may have a higher point.", "Some of these results are doubtful; see the notes after them."], "sort": "scission of one of its C–H bonds", "lengths_at_its_top_Å": {"C–H, parting": 1.87}, "barrier_eV": {"r²SCAN+rVV10": 2.67, "rev-vdW-DF2": 2.88, "optB88-vdW": 2.88, "spread": "0.21 eV (8%)"}, "reaction_energy_eV": {"r²SCAN+rVV10": 1.56, "rev-vdW-DF2": 1.85, "optB88-vdW": 1.48, "spread": "0.37 eV (24%)"}, "vibrations": "estimated", "log10_prefactor_per_second_at_250_C": 12.1, "notes_on_the_results": {"doubts": ["By r²SCAN+rVV10 at 250 °C its H could return within a second, so its rate holds only if that H is carried off.", "The search moved inhibitors by up to 1.7 Å across the face, and the energies include that. No barrier to those moves was calculated, so the layer may block more than this shows."]}}, "log10_rate_of_the_fastest_reaction_per_site_per_second": {"r²SCAN+rVV10": [-27.1, -22.8, -19.9], "rev-vdW-DF2": [-30.8, -25.8, -22.3], "optB88-vdW": [-27.1, -22.8, -19.9], "spread": [3.7, 3.0, 2.4]}}, "HfO₂": "It wasn't calculated, since this layer isn't shown to stay at any of these temperatures, by any of the methods."}, "precursor_on_a_layer_with_one_molecule_missing": {"Cu(111)": {"note": "These take the layer as given, though r²SCAN+rVV10 doesn't show it to stay at 350 °C.", "cell": "1.48 nm², with 168 atoms in the slab and its layer, 2×2 k-points and a cutoff of 510 eV", "whole_molecule": {"held_by": "no bond or hydrogen bond, going by distances", "shortest_distances_Å": {"its H to the face's Cu": 2.74}, "height_of_its_Hf_above_the_undisturbed_layer's_highest_heavy_atom_Å": 2.5, "bader_charge_of_the_bound_molecule_e": -0.04, "binding_energy_eV": {"r²SCAN+rVV10": -1.14, "rev-vdW-DF2": -0.89, "optB88-vdW": -1.31, "spread": "0.42 eV (37%)"}, "vibrations": "estimated", "desorption": {"log10_prefactor_per_second_at_250_C": 20.4, "log10_rate_constant_per_second": {"r²SCAN+rVV10": [8.2, 10.6, 12.1], "rev-vdW-DF2": [11.1, 12.9, "at once"], "optB88-vdW": [6.2, 8.9, 10.7], "spread": [4.9, 4.0, null]}}}, "fastest_reaction_by_r²SCAN+rVV10_at_250_C": {"equation": "Hf(NEtMe)₄ → C₁₂H₃₁HfN₄* + H*, by C–H scission", "doubts": ["Some of these results are doubtful; see the notes after them."], "sort": "scission of one of its C–H bonds", "lengths_at_its_top_Å": {"C–H, parting": 1.75}, "barrier_eV": {"r²SCAN+rVV10": 1.85, "rev-vdW-DF2": 1.95, "optB88-vdW": 2.01, "spread": "0.16 eV (9%)"}, "top_eV": {"r²SCAN+rVV10": 0.71, "rev-vdW-DF2": 1.05, "optB88-vdW": 0.7, "spread": "0.35 eV (49%)"}, "reaction_energy_eV": {"r²SCAN+rVV10": 0.08, "rev-vdW-DF2": 0.57, "optB88-vdW": 0.2, "spread": "0.49 eV"}, "vibrations": "estimated", "log10_prefactor_per_second_at_250_C": 12.1, "notes_on_the_results": {"doubts": ["By r²SCAN+rVV10 at 250 °C its H could return within a second, so its rate holds only if that H is carried off."]}}, "log10_rate_of_the_fastest_reaction_per_site_per_second": {"r²SCAN+rVV10": [-12.6, -11.1, -10.0], "rev-vdW-DF2": [-16.6, -14.3, -12.8], "optB88-vdW": [-12.4, -10.9, -9.9], "spread": [4.2, 3.4, 2.9]}}, "HfO₂": "It wasn't calculated, since this layer isn't shown to stay at any of these temperatures, by any of the methods."}, "comparison": {"about": "These are calculated steps on ideal slabs, and no forecast of whether or where a film grows, even where the methods agree. A rule that we built on such steps called 22 of 50 published cases of selective deposition rightly (44%), where always saying “no selectivity” gets 25. What follows comes from the same states as the rates above. The precursor's uptake is how often an empty site gains it for at least a second. Where the bound molecule stays that long, every collision is assumed to count, less any that a calculated saddle before that state turns back. Otherwise it's the collisions times the chance of its likeliest reaction that leaves its central atom there. It has a range where a product can fall back or carry that atom off, or where the whole molecule, if it ignored its neighbours, would fill most sites but leaves within a second, as the further step that uses that state up takes a second or no time. Where r²SCAN+rVV10 has a by-product leave within that second, its calculated exit is the further step, and gives no range. By our own criterion the inhibitor stays where a lone molecule takes the layer's form within 100 s at 100 Pa, and then can't return to the gas within a second. A form that loses an H to a metal, or an acidic one to a bare metallic nitride's N or a metal's adsorbed O (whose hop to the metal is assumed), stays instead unless it's over 0.2 eV uphill in free energy, with that H adsorbed or gone as H₂ at 0.1 Pa, and always where we lack the H's energy. The layer is then taken to be complete, unless heat removes one of its molecules, or takes one over the top of a scission on a metal (other than a β hydrogen's), within a second, which may only thin it, and the precursor then has no rate. Nor has it where a form that wouldn't last crosses such a top, or loses one of two fragments other than H, sooner than it returns to the gas. Otherwise, where no form stays the surface is taken to be clean, though a few molecules may still break there, and where only another form does, whose layer wasn't calculated, the precursor has no rate. A layer is full by our own cut-off on what a further molecule gains, and a missing molecule's site is as it was before the inhibitor came. Further bonds, cross-links and reactions of a molecule's leftover ligands are left out, and only a few sorts of loss were searched. A form that has given off a by-product is assumed not to return, though on a hydroxylated oxide it might, by taking a neighbouring OH's proton.", "the_inhibitor's_fate": {"Cu(111)": {"note": "These leave out its decomposition, which has no calculated rate.", "r²SCAN+rVV10": ["stays but may not fill its layer", "stays only if its by-product can't return", "doesn't stay"], "rev-vdW-DF2": ["doesn't stay", "doesn't stay", "doesn't stay"], "optB88-vdW": ["doesn't stay", "doesn't stay", "doesn't stay"]}, "HfO₂": {"r²SCAN+rVV10": ["doesn't stay", "doesn't stay", "doesn't stay"], "rev-vdW-DF2": ["doesn't stay", "doesn't stay", "doesn't stay"], "optB88-vdW": ["doesn't stay", "doesn't stay", "doesn't stay"], "HSE06-D3(BJ)": ["doesn't stay", "doesn't stay", "doesn't stay"], "ωB97M-V": ["doesn't stay", "doesn't stay", "doesn't stay"]}}, "log10_of_the_precursor's_uptake_on_Cu(111)_over_that_on_HfO₂": {"without the inhibitor": {"r²SCAN+rVV10": [0.0, 0.0, 0.0], "rev-vdW-DF2": [0.0, -0.4, -1.5], "optB88-vdW": [0.0, 0.0, -0.3], "spread": [0.0, 0.4, 1.5]}}, "at_250_C": {"the inhibitor": "By r²SCAN+rVV10, on Cu(111) the inhibitor stays only if its by-product can't return, and on HfO₂ it doesn't stay. On Cu(111) the layer's form lasts only if the H that it loses is carried off. On Cu(111) the full layer's free energy is about 1.2 eV a cell above that of the clean face, with its by-product at 0.1 Pa, so it may not fill. On Cu(111) no rate is given for the layer's loss by heat. By rev-vdW-DF2 and optB88-vdW, on Cu(111) it doesn't stay.", "without the inhibitor": "By r²SCAN+rVV10, on Cu(111) the precursor is taken up by reacting (Hf(NEtMe)₄ → C₁₂H₃₁HfN₄* + H*, by C–H scission), at about 10^4 s⁻¹. On Cu(111) that holds only if the H that it loses doesn't return. On HfO₂ the precursor is taken up by reacting (O–H* + Hf(NEtMe)₄ → O–Hf(NEtMe)₃* + HNEtMe), at about 10^4 s⁻¹. Its calculated uptake is within tenfold on the two by all 3 methods. It's over 1 s⁻¹ on both by all 3 methods."}}}